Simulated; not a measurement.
{"formula": "C16H20Gd2O20S2", "space_group": "P-1", "property": "Bader charges", "method": {"name": "r²SCAN+rVV10, with Bader's analysis of the density", "program": "our DFT code", "known_error": "In our tests on over 100 crystals, our DFT code's and VASP's mean charges of an element differed by 0.01 e in the median, and by about 0.3 e at most, in perchlorates, where our DFT code's match a calculation with all the electrons."}, "notes": ["Sites are numbered by element in the order of the structure's list, and are given only where an element's atoms differ by 0.05 e or more.", "A Bader charge is not an oxidation state: in a salt it's usually smaller, and in an alloy it also counts how the atoms share the space.", "Our own script averages the atoms' charges, and gives any maximum of the density on a bond between two like atoms of a non-metal or metalloid to those atoms.", "The remaining notes are on the crystal's structure and ground state.", "The gap in r²SCAN+rVV10 is typically 20 to 30% too narrow, by our tests.", "r²SCAN+rVV10 can choose the wrong magnetic order, or give one to a crystal that really has none."], "caution": "The crystal's structure or ground state is in some doubt; see the notes after the results.", "structure": {"cell": {"a": 7.654, "b": 8.547, "c": 10.277, "alpha": 71.01, "beta": 87.17, "gamma": 68.71}, "sites": [["Gd", "2i", 0.1697, 0.2243, 0.1084], ["H", "2i", 0.2212, 0.2408, 0.6343], ["H", "2i", 0.2581, 0.8314, 0.4022], ["H", "2i", 0.2687, 0.3361, 0.3848], ["H", "2i", 0.2871, 0.6328, 0.2696], ["H", "2i", 0.2561, 0.5518, 0.0697], ["H", "2i", 0.3003, 0.0399, 0.4262], ["H", "2i", 0.4495, 0.3885, 0.1329], ["H", "2i", 0.4319, 0.8799, 0.9722], ["H", "2i", 0.425, 0.0525, 0.8605], ["H", "2i", 0.4685, 0.0769, 0.344], ["C", "2i", 0.0883, 0.9158, 0.0324], ["C", "2i", 0.1765, 0.417, 0.8079], ["C", "2i", 0.2081, 0.4841, 0.6593], ["C", "2i", 0.2171, 0.6524, 0.5924], ["C", "2i", 0.2292, 0.3706, 0.5832], ["C", "2i", 0.2463, 0.7041, 0.4529], ["C", "2i", 0.2552, 0.424, 0.4433], ["C", "2i", 0.2641, 0.5905, 0.3782], ["O", "2i", 0.0212, 0.8803, 0.7153], ["O", "2i", 0.0578, 0.5148, 0.8657], ["O", "2i", 0.0877, 0.7738, 0.0223], ["O", "2i", 0.2177, 0.935, 0.0887], ["O", "2i", 0.2674, 0.2555, 0.8752], ["O", "2i", 0.2936, 0.9233, 0.6023], ["O", "2i", 0.3173, 0.4224, 0.102], ["O", "2i", 0.3394, 0.0847, 0.3338], ["O", "2i", 0.3339, 0.6739, 0.8144], ["O", "2i", 0.5101, 0.0768, 0.111], ["S", "2i", 0.2175, 0.7924, 0.6879]], "relaxed_in": "r²SCAN+rVV10", "starting_structure": "a measured one from the Crystallography Open Database"}, "values": {"mean_charges_e": {"Gd": 2.32, "H": 0.42, "C": 0.4, "O": -1.31, "S": 3.39}, "charges_of_unlike_sites_e": {"H1": 0.08, "H2": 0.1, "H3": 0.09, "H4": 0.08, "H5": 0.65, "H6": 0.65, "H7": 0.66, "H8": 0.62, "H9": 0.64, "H10": 0.64, "C1": 1.75, "C2": 1.71, "C3": -0.01, "C4": -0.19, "C5": -0.02, "C6": 0.0, "C7": -0.03, "C8": -0.02, "O1": -1.41, "O2": -1.3, "O3": -1.26, "O4": -1.27, "O5": -1.28, "O6": -1.42, "O7": -1.29, "O8": -1.26, "O9": -1.41, "O10": -1.24}, "mean_basin_volumes_Å3": {"Gd": 13.8, "H": 3.5, "C": 9.7, "O": 15.9, "S": 5.2}}, "ground_state": {"method": "r²SCAN+rVV10", "program": "our DFT code", "energy_above_hull_meV_per_atom": 116, "magnetic_order": "ferromagnetic", "kind_of_order_is_decided_in_this_method": false}, "notes_on_the_results": {"notes": ["The remaining notes are on the crystal's structure and ground state.", "Its volume ends 5% smaller than in the measured structure from which it began. The calculation leaves out thermal and zero-point expansion.", "The magnetic order is undecided, since the lowest states are too close to rank with confidence."]}, "run_times": {"this_property": ["Our DFT code, r²SCAN+rVV10 single point with Bader charges (60 atoms, 72 k-points, spin-polarised): 3.4 min on 16 vCPUs (AMD EPYC)."]}}